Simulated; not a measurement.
{"formula": "MgZn3Se4", "space_group": "P-43m", "property": "dielectric response", "method": {"name": "r²SCAN perturbation theory, at 0 K", "program": "dft", "known_error": "In our tests against measurements, in r²SCAN, electronic permittivities of main-group and closed-shell compounds were typically 4% too high (65 crystals), and static ones under 20 were 4% off (85, mostly measured at room temperature)."}, "notes": ["The indices and the reflectance, at normal incidence, hold well below the gap and above the vibrations, and the polarisability is by Clausius and Mossotti's relation.", "Tensors have x along a and y in the plane of a and b, and a Born tensor is that of the atom at its site's listed position, with a row for each direction of the field.", "The listed frequencies are harmonic, at Γ and transverse, with each degenerate set given once. Stability away from Γ wasn't calculated.", "The static permittivity is for a cell that keeps its shape, so it leaves out any part from a piezoelectric strain.", "The remaining notes are on the crystal's structure and ground state.", "The gap in r²SCAN is typically 20 to 30% too narrow, by our tests."], "caution": "Some of these results are doubtful; see the notes after them.", "values": {"static_permittivity": 8.77, "electronic_permittivity": 5.78, "ionic_permittivity": 2.99, "refractive_index": 2.4, "principal_refractive_indices": [2.404, 2.404, 2.404], "birefringence": 0.0, "reflectance_below_the_gap": 0.17, "electronic_polarisability_Å3_per_formula_unit": 27.7, "static_permittivity_tensor": [[8.77, 0, 0], [0, 8.77, 0], [0, 0, 8.77]], "electronic_permittivity_tensor": [[5.78, 0, 0], [0, 5.78, 0], [0, 0, 5.78]], "born_charges_e": [{"site": "Mg", "mean": 1.91}, {"site": "Zn", "mean": 2.06, "tensor": [[2.33, 0, 0], [0, 1.92, 0], [0, 0, 1.92]]}, {"site": "Se", "mean": -2.02, "tensor": [[-2.02, 0.12, 0.12], [0.12, -2.02, 0.12], [0.12, 0.12, -2.02]]}], "infrared_active_frequencies_cm-1": [78, 198, 200, 301], "permittivity_that_each_adds": [0.05, 1.32, 1.07, 0.55], "other_optical_frequencies_cm-1": [71, 188, 189, 199], "highest_polar_longitudinal_frequency_cm-1": 319}, "structure": {"cell": {"a": 5.738}, "sites": [["Mg", "1a", 0, 0, 0], ["Zn", "3c", 0, 0.5, 0.5], ["Se", "4e", 0.2562, 0.2562, 0.2562]], "relaxed_in": "r²SCAN", "starting_structure": "an ordered model of a disordered alloy, made by putting other elements into a structure from the Materials Project or the Crystallography Open Database and relaxing it with the learned potential PET-OMat"}, "ground_state": {"method": "r²SCAN", "program": "dft", "energy_above_hull_meV_per_atom": 14, "magnetic_order": "none"}, "notes_on_the_results": {"notes": ["The k-mesh may be coarse for the vibrations. It wasn't refined further, since a small error in their forces would change the static permittivity by under 4%.", "Of the 2.99 that the ions add to the mean permittivity, 1.32 comes from the vibration at 198 cm⁻¹ (kinetic energy 77% Zn and 23% Se), 1.07 from that at 200 cm⁻¹ (53% Zn and 47% Se) and 0.55 from that at 301 cm⁻¹ (82% Mg and 17% Se). The polar vibrations' mean frequency, weighted by what each adds and taken over inverse squares, is 210 cm⁻¹. That leaves out those under 198 cm⁻¹, which together add only 0.05.", "The lowest optical vibration's kinetic energy is 63% Zn and 37% Se, and the highest one's 82% Mg and 17% Se."]}, "run_times": {"this_property": ["r²SCAN DFPT Γ-point phonons, permittivity and Born charges with their ground state (8 atoms, 5×5×5 k-mesh, 5×5×5 k-mesh for the density and further k-points of its own for the field's response): 76 s on 4 vCPUs (Intel Xeon 6975P-C)."]}}